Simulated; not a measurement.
{"formula": "C26H24Cl6N2O2Pt", "space_group": "P-1", "property": "electric field gradients and quadrupole couplings", "method": {"name": "r²SCAN+rVV10", "program": "dft", "known_error": "In our tests on 74 crystals, 83 quadrupole couplings of various elements lay typically 10% from the measured ones, and within 25% four times in five, though small ones can be far off."}, "notes": ["The gradients are for atoms at rest. Vzz is the tensor's principal value of largest size. A coupling is the size of eQVzz/h, for the isotope's tabulated quadrupole moment Q (Stone, IAEA, INDC(NDS)-0833, 2021). A site's number counts its element's sites in the structure's order.", "Spin–orbit coupling is left out, which can move the gradients at and beside Pt. In our tests it moved some heavy elements' by next to nothing, and Bi's in Bi₂Se₃ by over half.", "Our tests had no ²H, and no ¹⁴N in a molecule. Where water or a CH₃, NH₃ or NH₄ group turns, a measured coupling is an average, and can be far smaller.", "The remaining notes are on the crystal's structure and ground state.", "In a crystal of molecules, the gap in r²SCAN+rVV10 was typically 35 to 45% narrower than by G₀W₀ in our tests."], "caution": "Some of these results are doubtful; see the notes after them.", "structure": {"cell": {"a": 7.064, "b": 9.326, "c": 10.74, "alpha": 77.29, "beta": 73.89, "gamma": 79.16}, "sites": [["N", "2i", 0.3544, 0.5149, 0.2707], ["H", "2i", 0.1087, 0.2699, 0.6836], ["H", "2i", 0.1282, 0.4781, 0.7838], ["H", "2i", 0.1414, 0.1697, 0.4829], ["H", "2i", 0.1848, 0.7326, 0.7631], ["H", "2i", 0.2487, 0.1937, 0.2371], ["H", "2i", 0.2859, 0.9655, 0.6273], ["H", "2i", 0.3919, 0.4228, 0.1062], ["H", "2i", 0.3349, 0.2608, 0.9409], ["H", "2i", 0.4153, 0.6055, 0.2071], ["H", "2i", 0.4132, 0.9853, 0.3824], ["H", "2i", 0.4273, 0.7781, 0.2778], ["H", "2i", 0.4606, 0.7967, 0.0281], ["Pt", "1a", 0, 0, 0], ["C", "2i", 0.1634, 0.3703, 0.6228], ["C", "2i", 0.1745, 0.4854, 0.6777], ["C", "2i", 0.2048, 0.2667, 0.4218], ["C", "2i", 0.2218, 0.3802, 0.4831], ["C", "2i", 0.2379, 0.7412, 0.6571], ["C", "2i", 0.2415, 0.6193, 0.599], ["C", "2i", 0.2635, 0.2792, 0.2864], ["C", "2i", 0.2968, 0.5095, 0.4031], ["C", "2i", 0.2954, 0.8722, 0.5801], ["C", "2i", 0.3069, 0.6325, 0.4595], ["C", "2i", 0.3406, 0.4061, 0.2125], ["C", "2i", 0.3646, 0.8835, 0.4433], ["C", "2i", 0.3723, 0.7653, 0.3836], ["O", "2i", 0.4607, 0.2924, 0.9364], ["Cl", "2i", 0.0093, 0.7443, 0.0186], ["Cl", "2i", 0.1076, 0.9578, 0.1931], ["Cl", "2i", 0.3314, 0.9826, 0.8797]], "relaxed_in": "r²SCAN+rVV10", "starting_structure": "a measured one from the Crystallography Open Database"}, "values": {"sites": {"N": {"Vzz_1e21_V_per_m2": 2.56, "asymmetry": 0.22, "isotope": "14N", "quadrupole_coupling_size_MHz": 1.27, "highest_NQR_line_MHz": 1.02}, "H1": {"Vzz_1e21_V_per_m2": 2.72, "asymmetry": 0.07, "isotope": "2H", "quadrupole_coupling_size_MHz": 0.188, "highest_NQR_line_MHz": 0.144}, "H2": {"Vzz_1e21_V_per_m2": 2.83, "asymmetry": 0.05, "isotope": "2H", "quadrupole_coupling_size_MHz": 0.195, "highest_NQR_line_MHz": 0.149}, "H3": {"Vzz_1e21_V_per_m2": 2.78, "asymmetry": 0.04, "isotope": "2H", "quadrupole_coupling_size_MHz": 0.192, "highest_NQR_line_MHz": 0.146}, "H4": {"Vzz_1e21_V_per_m2": 2.76, "asymmetry": 0.07, "isotope": "2H", "quadrupole_coupling_size_MHz": 0.19, "highest_NQR_line_MHz": 0.146}, "H5": {"Vzz_1e21_V_per_m2": 2.75, "asymmetry": 0.06, "isotope": "2H", "quadrupole_coupling_size_MHz": 0.19, "highest_NQR_line_MHz": 0.146}, "H6": {"Vzz_1e21_V_per_m2": 2.83, "asymmetry": 0.04, "isotope": "2H", "quadrupole_coupling_size_MHz": 0.196, "highest_NQR_line_MHz": 0.149}, "H7": {"Vzz_1e21_V_per_m2": 2.71, "asymmetry": 0.06, "isotope": "2H", "quadrupole_coupling_size_MHz": 0.188, "highest_NQR_line_MHz": 0.144}, "H8": {"Vzz_1e21_V_per_m2": 3.88, "asymmetry": 0.12, "isotope": "2H", "quadrupole_coupling_size_MHz": 0.268, "highest_NQR_line_MHz": 0.209}, "H9": {"Vzz_1e21_V_per_m2": 2.34, "asymmetry": 0.16, "isotope": "2H", "quadrupole_coupling_size_MHz": 0.162, "highest_NQR_line_MHz": 0.128}, "H10": {"Vzz_1e21_V_per_m2": 2.88, "asymmetry": 0.05, "isotope": "2H", "quadrupole_coupling_size_MHz": 0.199, "highest_NQR_line_MHz": 0.152}, "H11": {"Vzz_1e21_V_per_m2": 2.8, "asymmetry": 0.09, "isotope": "2H", "quadrupole_coupling_size_MHz": 0.193, "highest_NQR_line_MHz": 0.15}, "H12": {"Vzz_1e21_V_per_m2": 3.82, "asymmetry": 0.12, "isotope": "2H", "quadrupole_coupling_size_MHz": 0.264, "highest_NQR_line_MHz": 0.206}, "Pt": {"Vzz_1e21_V_per_m2": null}, "C1": {"Vzz_1e21_V_per_m2": 3.03, "asymmetry": 0.46}, "C2": {"Vzz_1e21_V_per_m2": 3.16, "asymmetry": 0.31}, "C3": {"Vzz_1e21_V_per_m2": 4.14, "asymmetry": 0.12}, "C4": {"Vzz_1e21_V_per_m2": 2.71, "asymmetry": 0.27}, "C5": {"Vzz_1e21_V_per_m2": 3.1, "asymmetry": 0.23}, "C6": {"Vzz_1e21_V_per_m2": 3.01, "asymmetry": 0.22}, "C7": {"Vzz_1e21_V_per_m2": 2.97, "asymmetry": 0.23}, "C8": {"Vzz_1e21_V_per_m2": -2.89, "asymmetry": 0.52}, "C9": {"Vzz_1e21_V_per_m2": 3.59, "asymmetry": 0.07}, "C10": {"Vzz_1e21_V_per_m2": 2.03, "asymmetry": 0.59}, "C11": {"Vzz_1e21_V_per_m2": -3.56, "asymmetry": 0.87}, "C12": {"Vzz_1e21_V_per_m2": 3.12, "asymmetry": 0.06}, "C13": {"Vzz_1e21_V_per_m2": 3.25, "asymmetry": 0.24}, "O": {"Vzz_1e21_V_per_m2": -14.4, "asymmetry": 0.77, "isotope": "17O", "quadrupole_coupling_size_MHz": 8.93, "highest_NQR_line_MHz": 2.45}, "Cl1": {"Vzz_1e21_V_per_m2": 26.9, "asymmetry": 0.11, "Vzz_axis": "towards a neighbouring Pt", "isotope": "35Cl", "quadrupole_coupling_size_MHz": 53.1, "highest_NQR_line_MHz": 26.6}, "Cl2": {"Vzz_1e21_V_per_m2": 27.6, "asymmetry": 0.04, "Vzz_axis": "towards a neighbouring Pt", "isotope": "35Cl", "quadrupole_coupling_size_MHz": 54.5, "highest_NQR_line_MHz": 27.2}, "Cl3": {"Vzz_1e21_V_per_m2": 26.9, "asymmetry": 0.1, "Vzz_axis": "towards a neighbouring Pt", "isotope": "35Cl", "quadrupole_coupling_size_MHz": 53.1, "highest_NQR_line_MHz": 26.6}}}, "ground_state": {"method": "r²SCAN+rVV10", "program": "dft", "energy_above_hull_meV_per_atom": 146, "magnetic_order": "none"}, "notes_on_the_results": {"notes": ["In 10²¹ V/m², Vzz comes out as −4.69 (asymmetry 0.73) at Pt. That isn't given as a value, since it's what is left of large parts that cancel, on which our codes have disagreed.", "By Löwdin's projections, Cl1's p orbital along the axis of Vzz holds 1.53 electrons, and the two across it 1.96 each on average; Cl2's p orbital along the axis of Vzz holds 1.52 electrons, and the two across it 1.97 each on average; Cl3's p orbital along the axis of Vzz holds 1.52 electrons, and the two across it 1.96 each on average. These counts move charge from anions to cations, so they compare only between sites with like neighbours, and to about 0.03 electron. In our tests such counts followed large changes of a gradient, but not always those of about 10%.", "Where the asymmetry is near 1, Vzz's sign and axis say little."]}, "run_times": {"this_property": ["r²SCAN+rVV10 single point with electric field gradients (61 atoms, 60 k-points): 28 s on 16 vCPUs (Intel Xeon).", "r²SCAN+rVV10 single point (61 atoms, 60 k-points): 33 s on 16 vCPUs (AMD EPYC).", "Together these used 16 vCPU-minutes."]}}